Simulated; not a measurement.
{"what": "the O 1s XPS line, atom by atom", "series": ["the O 1s line in this stack, by the atom's bonds and depth, with typical atoms of the commonest and the most unlike bondings", "the O 1s line of O in each bonding at an interface, from that of the amorphous Al₂O₃ there, by the stack"], "stack": "Al₂O₃ on Ge(001)", "model": "The clean cell has 242 atoms and is 11.4 × 11.4 Å in the plane. It repeats 17 Å of Ge and 13 Å of amorphous Al₂O₃, with no vacuum. The cell is a periodic stack of 17 Å of Ge(001), at its own r²SCAN lattice in the plane, and 13 Å of amorphous Al₂O₃, of about 3.1 g/cm³. The channel's two faces have 25 Ge–O and 4 Ge–H bonds, and 2 Ge–Ge between their own atoms. The film has just enough oxygen to close every shell. The learned potentials NEP89 and PET-MAD melted the film and cooled it over about 140 ps, with restraints that kept the faces' chosen bonds, the layers and a small dipole, and kept it from crystallising. It was chosen from several such quenches for a clean gap and a weak field in the channel, in r²SCAN. r²SCAN made and undid 12 defects in it, to let it settle, and relaxed its atoms and its period. A real interface has many local structures, and this is only one model. ", "method": "XPS binding energies by ΔSCF in VASP 6.6.1, with plane waves to 420 eV and PAW potentials, in the screened hybrid HSE06, the meta-GGA r²SCAN and the GGA PBEsol, each self-consistent. A binding energy is the total energy with one core electron taken from one atom, less the ground state's, with the atoms held. The valence electrons relax about the hole. The hole is spherical and has no spin, and the other core electrons are frozen, so there are no multiplets, spin–orbit splittings, satellites or widths. The structures were relaxed beforehand in our DFT code's HSE06. The runs have the one k-point (¼, ¼, ¼). The electron leaves the cell, and the hole's periodic images are removed by this study's own solution of Komsa and Pasquarello's model, with the layers' calculated optical permittivities. That leaves a lone hole at its nearest interface, with the thick layer on each side going on for ever, and with any layer of under 8.5 Å between them as it is. No layer has free carriers. The PAW files are Al_GW, Ge_d_GW, H and O. VASP's warning from BRMIX comes once, as a charged cell's run starts from neutral atoms' densities, and is harmless there. Where mixing didn't settle, a run went on by direct minimisation, and any error from FEXCP is that first try's.", "known_errors": "Against measurements, this study's HSE06 values (r²SCAN's at metals) were off on average by 0.32 eV (28.4%) in 55 shifts of atoms at interfaces or defects (with the right sign in 50 of the 51 of 0.3 eV or more), 0.33 eV (12.1%) in 16 shifts between layers (with the right sign in 16 of the 16 of 0.3 eV or more) and 0.42 eV (42% of a typical shift of 1 eV) in 38 lines counted from another element's or from a metal's Fermi level. Our marks are 25% with nine right signs in ten for each of the first two groups, and 0.5 eV for the third. By those, the first misses. Without GeO₂'s values, whose miss led us to change Ge's PAW file, the first group was 0.29 eV (26.6%) off, and the first misses. 49 more measured values have no calculated one. A measured peak's assignment to a bonding is itself often inferred, and some were measured on another shell, as Ga's and Ge's 3d. Of the shifts in the first two groups, O's 12 were 0.50 eV (32.1%) off. As a test of the frozen core, HSE06's shifts between gas molecules were set against all-electron ΔSCF in PySCF: O 1s was, on average over 15 shifts, 0.02 eV (1%) off. In r²SCAN, a cell of twice the area moved six shifts in three clean stacks by up to 0.04 eV (4% of a shift of 1 eV), and a 4 × 4 mesh of k-points by up to 0.01. A shift between two layers includes this model's interface dipole. Its error can only be judged from the band offsets, which have the functional's own error too. In our DFT code's HSE06 its barrier for holes from Ge into amorphous Al₂O₃, as a mean over its interfaces, is 0.90 eV (28%) under one laboratory's measurement.", "conventions": "A shift is positive where the binding energy is higher, and counts from a layer's mean line in the clean stack: O 1s from that of the amorphous Al₂O₃. A mean line is that of the layer's regular inner atoms, with their mean initial state and the mean screening of up to three of them. A shift's initial-state part is that of the core's Kohn–Sham level in the ground state, and its final-state part is the rest, which comes from how the hole is screened. Each binding energy is calculated as a difference from the same line in a gas, and put on an absolute scale by the measured O 1s at 539.9 eV in H₂O (as given in Huang, J. Chem. Theory Comput., 20, 7990, 2024). A shift uses no measured value. The valence edge of Ge is its bulk's, at the layer's middle in the clean stack, in each functional's own bands, and a crystal's includes spin–orbit coupling. Its distance from this cell's last filled level is our DFT code's, with r²SCAN's for PBEsol. A measurement from the Fermi level is higher by that level's height over the edge. An IAO charge is an atom's charge in our DFT code's intrinsic atomic orbitals, in HSE06, without the hole. Atoms keep their numbers in the clean stack. A depth counts from the plane that divides two layers, which an interface's own atoms can lie on either side of. Interface 1 is the upper (001) face of Ge under Al₂O₃. Interface 2 is the lower (001) face of Ge under Al₂O₃.", "mean_lines": [{"line": "O 1s", "layer": "amorphous Al₂O₃", "inner_atoms": 52, "of_which_a_hole_counts_in_the_mean": 3, "shift_eV": "the zero", "O 1s binding energy from the valence edge of Ge, eV": {"HSE06": 530.68, "r²SCAN": 530.97, "PBEsol": 531.19}, "standard_deviation_of_their_initial_state_shifts_in_PBEsol_eV": 0.46, "slope_of_the_layer's_initial_state_shifts_along_z_in_PBEsol_eV_per_nm": 0.0, "part of the line that is screening by the other layers, in the continuum model, eV": -0.18}], "atoms_with_a_hole": [{"atom": "O98", "place": "at interface 1", "bonds_angstrom": {"Ge95": 1.814, "Ge96": 1.836, "Al156": 2.067}, "bond_angles_degrees": [96, 122, 138], "iao_charge": -0.78, "O 1s shift, eV": {"HSE06": 0.06, "r²SCAN": -0.03, "PBEsol": -0.02}, "parts_of_PBEsol's_shift_eV": {"initial_state": 1.29, "final_state": -1.31}}, {"atom": "O105", "place": "1.3 Å into the amorphous Al₂O₃ from interface 1", "bonds_angstrom": {"Ge94": 1.851, "Al199": 1.887, "Al153": 1.898}, "bond_angles_degrees": [94, 99, 167], "iao_charge": -0.83, "O 1s shift, eV": {"HSE06": -0.29, "r²SCAN": -0.34, "PBEsol": -0.33}, "parts_of_PBEsol's_shift_eV": {"initial_state": 0.71, "final_state": -1.04}}, {"atom": "O100", "place": "1.4 Å into the amorphous Al₂O₃ from interface 1", "bonds_angstrom": {"Ge89": 1.722, "Al168": 1.78}, "bond_angles_degrees": [164], "iao_charge": -0.83, "O 1s shift, eV": {"HSE06": -0.88, "r²SCAN": -0.91, "PBEsol": -0.91}, "parts_of_PBEsol's_shift_eV": {"initial_state": 0.19, "final_state": -1.1}}, {"atom": "O234", "place": "1.5 Å into the amorphous Al₂O₃ from interface 1", "bonds_angstrom": {"Al169": 1.761, "Al156": 1.839, "Al160": 2.044}, "bond_angles_degrees": [88, 91, 141], "iao_charge": -0.94, "O 1s shift, eV": {"HSE06": -0.95, "r²SCAN": -0.98, "PBEsol": -0.92}, "parts_of_PBEsol's_shift_eV": {"initial_state": -0.51, "final_state": -0.41}}, {"atom": "O119", "place": "5.4 Å into the amorphous Al₂O₃ from interface 1", "bonds_angstrom": {"Al122": 1.749, "Al123": 1.76, "Al144": 2.17}, "bond_angles_degrees": [90, 119, 145], "iao_charge": -0.91, "O 1s shift, eV": {"HSE06": -0.53, "r²SCAN": -0.53, "PBEsol": -0.51}, "parts_of_PBEsol's_shift_eV": {"initial_state": -0.41, "final_state": -0.1}}, {"atom": "O228", "place": "6.3 Å into the amorphous Al₂O₃ from interface 2", "bonds_angstrom": {"Al150": 1.666, "Al238": 1.692}, "bond_angles_degrees": [123], "iao_charge": -0.93, "O 1s shift, eV": {"HSE06": -1.09, "r²SCAN": -1.08, "PBEsol": -1.06}, "parts_of_PBEsol's_shift_eV": {"initial_state": -1.09, "final_state": 0.03}}, {"atom": "O164", "place": "6.0 Å into the amorphous Al₂O₃ from interface 2", "bonds_angstrom": {"Al180": 1.769, "Al122": 1.783, "Al240": 1.88}, "bond_angles_degrees": [110, 122, 127], "iao_charge": -0.89, "O 1s shift, eV": {"HSE06": 0.45, "r²SCAN": 0.44, "PBEsol": 0.44}, "parts_of_PBEsol's_shift_eV": {"initial_state": 0.38, "final_state": 0.06}}, {"atom": "O162", "place": "4.9 Å into the amorphous Al₂O₃ from interface 2", "bonds_angstrom": {"Al151": 1.764, "Al188": 1.818, "Al191": 1.891}, "bond_angles_degrees": [115, 120, 125], "iao_charge": -0.9, "O 1s shift, eV": {"HSE06": 0.1, "r²SCAN": 0.11, "PBEsol": 0.09}, "parts_of_PBEsol's_shift_eV": {"initial_state": 0.05, "final_state": 0.04}}, {"atom": "O172", "place": "2.7 Å into the amorphous Al₂O₃ from interface 2", "bonds_angstrom": {"Al159": 1.822, "Al213": 1.839, "Al191": 1.926, "Al136": 1.958}, "iao_charge": -0.87, "O 1s shift, eV": {"HSE06": 0.72, "r²SCAN": 0.7, "PBEsol": 0.71}, "parts_of_PBEsol's_shift_eV": {"initial_state": 0.81, "final_state": -0.1}}, {"atom": "O139", "place": "2.3 Å into the amorphous Al₂O₃ from interface 2", "bonds_angstrom": {"Al148": 1.767, "Al213": 1.768, "Al141": 1.833}, "bond_angles_degrees": [96, 103, 117], "iao_charge": -0.93, "O 1s shift, eV": {"HSE06": -0.25, "r²SCAN": -0.28, "PBEsol": -0.25}, "parts_of_PBEsol's_shift_eV": {"initial_state": -0.31, "final_state": 0.06}}, {"atom": "O181", "place": "0.9 Å into the amorphous Al₂O₃ from interface 2", "bonds_angstrom": {"Al239": 1.692, "Al218": 1.716}, "bond_angles_degrees": [130], "iao_charge": -0.98, "O 1s shift, eV": {"HSE06": -1.79, "r²SCAN": -1.8, "PBEsol": -1.74}, "parts_of_PBEsol's_shift_eV": {"initial_state": -1.24, "final_state": -0.5}}, {"atom": "O108", "place": "0.5 Å into the amorphous Al₂O₃ from interface 2", "bonds_angstrom": {"Ge2": 1.909, "Ge1": 1.909, "Al183": 1.913}, "bond_angles_degrees": [117, 119, 123], "iao_charge": -0.76, "O 1s shift, eV": {"HSE06": 0.68, "r²SCAN": 0.57, "PBEsol": 0.49}, "parts_of_PBEsol's_shift_eV": {"initial_state": 1.94, "final_state": -1.45}}, {"atom": "O110", "place": "0.2 Å into the amorphous Al₂O₃ from interface 2", "bonds_angstrom": {"Ge5": 1.781, "Ge4": 1.797}, "bond_angles_degrees": [136], "iao_charge": -0.8, "O 1s shift, eV": {"HSE06": -0.81, "r²SCAN": -0.87, "PBEsol": -0.84}, "parts_of_PBEsol's_shift_eV": {"initial_state": 0.68, "final_state": -1.52}}], "agreement_of_the_functionals_on_those_shifts": {"margin": 0.1, "all methods": {"on_each_atom's_sign": {"agree": 11, "disagree": 0, "too_close_to_tell": 2}, "on_each_pair's_order": {"agree": 70, "disagree": 0, "too_close_to_tell": 8}}, "r²SCAN against HSE06": {"on_each_atom's_sign": {"agree": 11, "disagree": 0, "too_close_to_tell": 2}, "on_each_pair's_order": {"agree": 72, "disagree": 0, "too_close_to_tell": 6}, "mean_difference": -0.0323, "mean_absolute_difference_as_percent_of_the_mean_size": 5.3, "mean_absolute_difference_in_changes_between_atoms_as_percent_of_their_mean_size": 4.7}, "PBEsol against HSE06": {"on_each_atom's_sign": {"agree": 11, "disagree": 0, "too_close_to_tell": 2}, "on_each_pair's_order": {"agree": 71, "disagree": 0, "too_close_to_tell": 7}, "mean_difference": -0.0208, "mean_absolute_difference_as_percent_of_the_mean_size": 6.2, "mean_absolute_difference_in_changes_between_atoms_as_percent_of_their_mean_size": 7.2}}, "PBEsol's initial-state shifts of all the O atoms, with no hole": [{"layer": "amorphous Al₂O₃", "bonded_to": "two Al", "atoms": 7, "mean_eV": -1.06, "range_eV": [-1.57, -0.73]}, {"layer": "amorphous Al₂O₃", "bonded_to": "three Al", "atoms": 60, "mean_eV": -0.03, "range_eV": [-1.04, 0.86]}, {"layer": "amorphous Al₂O₃", "bonded_to": "four Al", "atoms": 4, "mean_eV": 0.37, "range_eV": [-0.06, 0.81]}, {"layer": "amorphous Al₂O₃", "bonded_to": "two Al and one Ge", "atoms": 7, "mean_eV": 0.69, "range_eV": [-0.18, 1.22]}, {"layer": "amorphous Al₂O₃", "bonded_to": "one Al and one Ge", "atoms": 6, "mean_eV": 0.18, "range_eV": [-0.21, 0.61]}, {"layer": "amorphous Al₂O₃", "bonded_to": "two Ge and one Al", "atoms": 5, "mean_eV": 1.64, "range_eV": [1.29, 1.94]}, {"layer": "amorphous Al₂O₃", "bonded_to": "two Ge", "atoms": 1, "mean_eV": 0.68}], "median minutes for one hole on 32 CPUs, with each functional starting from the last one's orbitals": {"PBEsol": 6.7, "r²SCAN": 8.8, "HSE06": 56.6}, "run_times": ["single points of the ground state in VASP, in PBEsol, then r²SCAN, then HSE06 (242 atoms): 6,509 s on 32 vCPUs (Intel Xeon).", "single points with a core hole in VASP, in PBEsol, then r²SCAN, then HSE06, 13 runs (242 atoms): 2,574 to 6,996 s each on 32 vCPUs (AMD EPYC, Intel Xeon)."]}